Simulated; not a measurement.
{"formula": "Ru0.5Sc0.5Al", "space_group": "Pm-3m", "property": "random alloy", "of": {"alloy": "Ru1-xScxAl", "x": 0.5}, "method": {"name": "r²SCAN on a special quasirandom cell of 60 atoms, at 0 K and without the entropy of mixing", "program": "The DFT code, and icet 4.0 for the arrangement", "known_error": "We have no test on such alloys, and in our tests on eight alloys of two metals, the mixing energy missed the measured or fitted one by 17 meV per atom on average, and by 48 in Cu–Au."}, "notes": ["Neither end member was found to have moments, and the cell was calculated without spin.", "The distances are means over each shared site's 8 nearest atoms in the structure that is given, and leave out any bond that the cell has formed since."], "caution": "Some of these results are doubtful; see the notes after them.", "values": {"mixing_energy_meV_per_atom": 36.1, "interaction_parameter_eV_per_shared_site": 0.289, "formation_energy_eV_per_atom": -0.556, "density_g_per_cm3": 5.12, "volume_Å3_per_atom": 16.23, "volume_above_vegards_law_percent": 2.0, "mean_lengths_of_the_given_structures_bonds_Å": {"Ru–Al": 2.69, "Sc–Al": 2.95}}, "structure": {"cell": {"a": 3.198}, "sites": [[{"Ru": 0.5, "Sc": 0.5}, "1a", 0, 0, 0], ["Al", "1b", 0.5, 0.5, 0.5]], "relaxed_in": "r²SCAN", "starting_structure": "one between the relaxed RuAl and ScAl, both begun in the structure of RuAl, which is a measured one from the Crystallography Open Database"}, "ground_state": {"method": "r²SCAN", "program": "dft", "energy_above_hull_meV_per_atom": 166}, "notes_on_the_results": {"notes": ["The cell didn't keep the structure that is given, since its atoms moved up to 1.5 Å from their sites and it was strained by 7%, so its values are those of a distorted form.", "Among measured and predicted phases the hull is of Sc6Ru5Al7 (P6_3/mcm), Sc2RuAl3 (P6_3/mmc) and RuAl2 (Fddd), and lies 130 meV per atom below the end members in this structure, from which the mixing energy is taken.", "The mixing energy takes the end members on the cell's own k-points, and would be 36.3 meV per atom with them on their usual meshes. In our tests on small cells of metals, the k-points left errors of up to 4 meV per atom in the mixing energy.", "The structure is the supercell's average, in RuAl's symmetry, and the atoms lie up to 1.53 Å from its sites. A learned potential took the relaxation's first steps, and DFT finished it.", "The formation energy is relative to hcp Ru, hcp Sc (ferromagnetic in r²SCAN, unlike the real metal; the moments lower that metal by about 40 meV per Sc atom) and fcc Al.", "Another structure of this formula, one built by analogy in space group Fm-3m, lies 45 meV per atom below the crystal. That structure has a formation energy of −0.601 eV per atom and 15.4 Å³ per atom, and is listed with 4 atoms in its primitive cell. On its own mesh of k-points, that structure's gap is zero in r²SCAN."]}, "run_times": {"this_property": ["r²SCAN single point, 9 runs: from 3 s (2 atoms, 2,048 k-points, spin-polarised, light settings) to 23 s (2 atoms, 3,600 k-points) on 4 vCPUs, summing to 68 s.", "r²SCAN relaxation, 2 runs (2 atoms, 4 steps): 11 s (8,788 k-points) and 22 s (3,456 k-points) on 4 vCPUs (Intel Xeon).", "r²SCAN single point with band energies (2 atoms, 13×13×13 k-mesh, bands at 288 k-points): 8 s on 4 vCPUs (Intel Xeon).", "The learned potential PET-MAD, first guess at the structure, which DFT may not use (2 atoms): 8 s on 4 vCPUs (AMD EPYC).", "r²SCAN single point, 11 runs: from 4 s (2 atoms, 1,372 k-points, light settings) to 40 s (2 atoms, 3,600 k-points) on 4 vCPUs (Intel Xeon), summing to 1.8 min.", "r²SCAN single point (60 atoms, 120 k-points): 4.1 min on 16 vCPUs (Intel Xeon).", "r²SCAN relaxation, 3 runs (2 atoms, 4 steps): from 10 s to 17 s (both of those: 2,916 k-points, spin-polarised) on 4 vCPUs (Intel Xeon), summing to 37 s.", "r²SCAN relaxation (60 atoms, 48 k-points, 7 steps): 7.0 min on 16 vCPUs (Intel Xeon).", "r²SCAN single point with band energies (2 atoms, 1,024 k-points, bands at 190 k-points): 6 s on 4 vCPUs (Intel Xeon).", "The learned potential PET-MAD, relaxations of the shaken end members, with the choice of their supercell (60 atoms): 36 s on 4 vCPUs (Intel Xeon).", "icet and the learned potential PET-MAD, search for a special quasirandom structure, and its relaxation to start DFT from (60 atoms): 72 s on 4 vCPUs (Intel Xeon).", "Together these used 3.4 vCPU-hours.", "Its runs, timed or not, include those on its pure end members."]}}